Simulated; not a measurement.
{"formula": "CuTcO4", "space_group": "Cmcm", "property": "band gap", "method": {"name": "HSE06, without phonons or spin–orbit coupling, but for the values that name the coupling", "program": "dft", "known_error": "In our tests on nine compounds of Cu with an early transition metal, HSE06 was usually too wide, by 0.3 eV on average, and in two such oxides of Ag it was within 0.25."}, "notes": ["Coordinates of k are in the reciprocal axes of the conventional cell."], "values": {"band_gap_eV": 1.02, "gap_type": "indirect", "valence_top_at": "Γ", "conduction_bottom_at": "zone-boundary point k = (0, 1, 0)", "least_direct_gap_eV": 1.11, "least_direct_gap_at": "zone-boundary point k = (0, 1, 0)", "band_gap_with_spin_orbit_eV": 1.02}, "structure": {"cell": {"a": 5.805, "b": 8.317, "c": 6.481}, "sites": [["Cu", "4a", 0, 0, 0], ["Tc", "4c", 0, 0.3552, 0.25], ["O", "8f", 0, 0.2321, 0.0338], ["O", "8g", 0.249, 0.4734, 0.25]], "relaxed_in": "r²SCAN", "starting_structure": "a calculated one from the Alexandria database"}, "ground_state": {"method": "r²SCAN", "program": "dft", "energy_above_hull_meV_per_atom": 0, "band_gap_eV": 0.45, "magnetic_order": "none"}, "notes_on_the_results": {"notes": ["Spin–orbit coupling doesn't change the gap in r²SCAN on this structure, and so is taken not to change HSE06's."]}, "run_times": {"this_property": ["HSE06 single point with band energies (12 atoms, 108 k-points, bands at 2 k-points): 32 s on 16 vCPUs (Intel Xeon).", "r²SCAN+SOC single point with band energies (12 atoms, 108 k-points, with a search for the band edges over many further k-points): 11 s on 16 vCPUs (Intel Xeon).", "Together these used 11 vCPU-minutes.", "Of these, the runs added for a study of the band edges with spin–orbit coupling (methods run: r²SCAN+SOC) used 2.9 vCPU-minutes.", "A calculation may also rest on runs that weren't added for it."]}}